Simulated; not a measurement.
{"material": "amorphous Hf₅₂Si₂₈La₁₄Ti₆ oxide", "nominal_atomic_percent": {"Hf": 17.75, "La": 4.78, "O": 65.87, "Si": 9.56, "Ti": 2.05}, "how_its_cells_were_made": "The learned potential PET-MAD-S 1.6 cooled 6 melts of about 100 atoms (starting temperature 4300 to 4500 K) at 94 to 98 K/ps, with its pressure corrected to DFT's, to 45% of their starting temperature, and then to 300 K in a few ps. VASP, in r²SCAN+rVV10 without spin, then relaxed each glass's atoms and volume at 0 K. Springs kept the hot anions from pairing. So fast a quench leaves more disorder than a real glass has, and the composition may really crystallise or unmix.", "cell": "Number 1 of 6. One cell's values scatter about the glass's.", "atoms_in_the_cell": {"Hf": 18, "La": 4, "O": 66, "Si": 10, "Ti": 2}, "structure": {"method": "A learned potential's quench, last relaxed in r²SCAN+rVV10 by our DFT code.", "cubic_cell_side_angstrom": 10.98, "positions_angstrom": {"Hf": [[7.23, 8.14, 9.03], [1.32, 4.93, 4.57], [10.15, 5.77, 7.64], [8.97, 5.63, 10.86], [10.59, 8.71, 8.47], [3.32, 4.49, 1.04], [1.23, 3.13, 7.19], [9.13, 3.67, 4.93], [8.74, 2.04, 1.39], [6.84, 5.37, 6.23], [0.73, 1.45, 3.86], [1.49, 6.07, 9.79], [3.7, 0.73, 1.8], [8.6, 2.8, 8.43], [2.66, 7.07, 6.81], [10.15, 0.39, 6.52], [2.56, 10.91, 7.35], [0.12, 4.3, 1.65]], "La": [[5.96, 0.42, 7.86], [6.02, 3.57, 3.01], [8.62, 6.76, 3.49], [1.49, 9.23, 4.31]], "O": [[1.07, 8.95, 10.01], [6.32, 1.25, 5.81], [1.69, 6.87, 4.99], [9.53, 3.72, 0.46], [5.38, 9.1, 4.54], [4.68, 0.55, 10.96], [2.21, 9.01, 6.62], [2.36, 1.77, 8.01], [2.3, 0.33, 3.33], [5.38, 7.01, 10.28], [1.99, 4.67, 2.68], [1.08, 0.4, 5.88], [4.06, 2.6, 5.92], [10.59, 10.2, 0.87], [9.9, 1.75, 5.03], [9.01, 7.49, 8.08], [10.54, 6.56, 9.84], [6.84, 4.88, 10.28], [8.3, 2.81, 3.14], [6.9, 7.19, 5.32], [1.63, 8.73, 1.61], [10.78, 10.86, 8.6], [2.11, 0.09, 0.59], [5.12, 4.83, 5.0], [10.43, 2.28, 7.61], [10.45, 4.75, 3.67], [5.18, 4.48, 7.47], [9.09, 4.64, 8.92], [6.08, 9.66, 9.76], [0.81, 7.11, 7.8], [2.72, 6.59, 0.51], [7.82, 7.3, 10.77], [10.95, 4.53, 6.13], [1.52, 2.93, 4.99], [7.65, 5.54, 1.67], [0.94, 4.61, 8.49], [3.78, 2.74, 1.66], [6.54, 6.44, 8.07], [3.29, 6.27, 8.69], [6.46, 9.12, 7.12], [8.45, 0.63, 7.9], [2.74, 4.83, 6.32], [4.6, 3.99, 10.28], [3.84, 8.92, 0.14], [6.37, 7.87, 2.32], [6.66, 2.5, 9.15], [3.79, 7.95, 2.67], [9.07, 1.38, 10.23], [6.76, 2.69, 0.8], [10.28, 9.39, 6.55], [1.48, 4.44, 0.08], [10.86, 2.29, 2.23], [4.04, 0.13, 6.07], [4.99, 5.4, 1.67], [4.53, 7.44, 6.37], [4.96, 10.21, 2.26], [10.72, 10.63, 3.55], [9.47, 8.64, 2.77], [8.85, 9.56, 9.51], [4.79, 1.51, 3.64], [3.82, 10.3, 8.8], [8.56, 0.17, 2.02], [10.23, 6.04, 1.41], [7.51, 4.74, 4.37], [7.95, 3.45, 6.68], [8.89, 5.75, 6.06]], "Si": [[4.25, 4.16, 6.18], [6.16, 3.39, 10.44], [9.76, 10.12, 2.29], [5.83, 8.27, 5.88], [4.83, 1.32, 5.22], [9.3, 0.12, 9.28], [3.05, 8.01, 1.2], [5.2, 8.82, 2.96], [4.57, 10.09, 10.26], [1.12, 9.82, 0.42]], "Ti": [[6.32, 6.55, 0.96], [5.13, 5.68, 9.11]]}}, "density": {"method": "The volume that VASP's r²SCAN+rVV10 gave after the learned potential's quench.", "known_error": "It was 4% from the measured density (root mean square) in 45 oxide glasses and dense films.", "g_per_cm3": 6.52}, "thermal_conductivity": {"method": "Calculated by the harmonic theory of Allen and Feldman, in r²SCAN+rVV10 without spin, by our plane-wave PAW DFT code. That relaxed the cell's atoms again at its volume, to 0.003 eV/Å, and found its force constants by perturbation theory, at 500 eV and Γ. They were interpolated to 4×4×4 wavevectors, with the long-ranged forces of the Born charges. A mode's diffusivity sums its couplings to the others by the heat flux, and we gave that sum's delta function a Gaussian's standard deviation of 1.2 meV, which is four spacings of the lower half of the modes. The modes have Bose–Einstein statistics, and the structure is frozen at every temperature. Anharmonicity, the long free paths of sound waves, any electrons' heat and a film's interfaces are left out.", "known_error": "It usually reads low, and it failed its check on films. For about 55 bulk oxide glasses at room temperature, it gave a median 0.8 of the measured value, and 0.65 to 1.1 for eight in ten. About a quarter of those were measured as diffusivities, which we multiplied by our own heat capacities. For 19 oxide and nitride films the median was 0.8 too, but that range was 0.5 to 1.6, and it predicted the changes between one laboratory's films no better than assuming none. In–Zn and In–Ga–Zn oxides read 0.45 to 0.75, and no oxide of Hf or Zr could be checked. Other temperatures are nearly unchecked, and the cold values can be much lower still, as Si₃N₄'s was at 100 K.", "cautions": ["Some of these results are doubtful; see the notes after them."], "at_300_k_w_per_m_k": 0.673, "along_x_y_and_z_at_300_k_w_per_m_k": [0.623, 0.696, 0.701], "by_temperature_w_per_m_k": {"100 K": 0.336, "150 K": 0.461, "200 K": 0.554, "250 K": 0.623, "300 K": 0.673, "400 K": 0.739, "500 K": 0.777, "600 K": 0.8}, "notes_on_the_results": {"cautions": ["In this cell, some interpolated modes away from Γ are imaginary, and are left out."]}}, "dielectric_response": {"method": "Perturbation theory in r²SCAN+rVV10 by our DFT code, on a shifted 2×2×2 mesh, with the ions' part from the harmonic modes at Γ. One soft mode can dominate that part in a cell.", "known_error": "These weren't themselves checked against measurements. In 356 oxide cells both constants were a median 2% above those of a method in VASP, whose static constant erred by about 25% against measured oxides. That one was 1.6 to 1.8 times too high for five of nine films with much La or Zr, and only 0.4 to 0.6 of the four highest measured constants, those of Nb₂O₅, SrTa₂O₆, LaLuO₃ and a bismuth borate.", "electronic_dielectric_constant": 3.66, "static_dielectric_constant": 16.1, "mean_born_charges_e": {"Hf": 4.84, "La": 4.14, "O": -2.24, "Si": 3.48, "Ti": 4.56}}, "run_times": ["r²SCAN+rVV10 relaxation, perturbation theory with a field and Allen–Feldman sums in our DFT code (100 atoms): 660 s on 16 vCPUs (AMD EPYC)."]}